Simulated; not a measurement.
{"material": "amorphous Si₁O₁.₄₅N₀.₃₆ on 3C-SiC", "family": "amorphous insulators on silicon, germanium and other cubic channels", "design": {"channel": "3C-SiC", "host": "Si", "guest": "Si", "share": 0.4, "nitrogen": 0.2}, "what": "one periodic stack of amorphous Si₁O₁.₄₅N₀.₃₆ and 3C-SiC(001), with two interfaces", "formula": "C60N16O64Si104", "method": "A stack is periodic, with two abrupt interfaces on 3C-SiC(001), and has no native oxide, interlayer, hydrogen or fixed charge. Both of the channel's faces end in Si. The insulator has just enough extra anions to take the electrons of the faces' cut bonds. The insulator was melted and quenched between the faces by the learned potential PET-MAD, with every mass set to 25 u, under restraints that keep the channel whole, its back bonds free of anions, the anions apart and the film unpolarised. Then r²SCAN relaxed it for up to about eight steps at one k-point, with the channel's inner planes held, and lined up the two sides by the potentials at their atoms. The insulator's edges are medians over 6 cells of the glass alone, which PET-MAD quenched and r²SCAN relaxed. They are from PBE0 with 1/ε∞ of exact exchange, in one snapshot of PET-MAD's zero-point and 300 K vibrations. The channel's edges are HSE06's at r²SCAN's lattice, with the valence edge raised as spin–orbit coupling raises r²SCAN's. The code is our DFT code, but for the channel's lattice and spin–orbit shift and the glass's ε∞, which are VASP's.", "check_against_measurements": {"summary": "This method failed its check, against internal photoemission from one group on 12 channels and photoemission from seven groups on silicon. Between channels, a change in the insulator's conduction edge over the channel's valence edge was 0.68 eV off (root mean square), where 0.5 was allowed and predicting no change gives 0.70. A change of insulator was 0.69 eV off for electrons, against 0.64, and 0.87 for holes, against 0.92. Without silica, both were about twice as far off as predicting no change. Against internal photoemission, the conduction edges of insulators other than silica lay 0.5 eV too low on silicon, on average, and 0.5 eV too high on germanium. Barriers for holes were 0.7 eV too high on average, and Al₂O₃'s and HfO₂'s on silicon 0.9 to 2.3 eV too high. Nine of the alloy channels weren't compared, SiGe among them. The channel's gap, which the barrier for electrons subtracts, is unchecked, as are the density, the permittivity and the bonds.", "properties": {}}, "caveats": ["The potential feels no long-range field, and it sets where the ions near the interface end up, and so the interface's dipole. Melting eight pairs again in r²SCAN moved their mean barriers by up to 0.7 eV, and the standard errors leave that out.", "A stack has a gap if r²SCAN gives it over 0.3 eV at its one k-point. The others are averaged in, and the mean is unsound if they are the majority.", "By our own rule, a cell is partly crystallised if its cations' strongest Bragg peak is over half a perfect crystal's. Glassy ones have 0.15 to 0.4 of it, and some lie between.", "The hybrid's gaps of these glasses can miss those of real films by about 2 eV either way. Silica's is 9.9 eV against a measured 8.9 (Afanas'ev and Stesmans, 2000)."], "against_photoemission": "This very pair wasn't compared. In the check's SiO₂ on 3C-SiC, the insulator's conduction edge over the channel's valence edge is within 0.1 eV of one group's measured value, and the barrier for holes is 1.09 eV above what follows from that group's gap of the insulator. Nitrogen moves the valence edge, and this design may miss by another amount.", "this_stack": {"electron_barrier_ev": 3.496, "hole_barrier_ev": 1.685, "r2scan_gap_at_one_k_point_ev": 1.903}, "mean_of_all_stacks": {"electron_barrier_ev": 3.567, "hole_barrier_ev": 1.606, "percent_with_a_gap": 80.0}, "partly_crystallised": false, "strongest_bragg_peak_of_the_cations": 0.224, "mean_atom_of_the_channel_faces": {"bonds_to_insulator_anions": 2.0, "bonds_to_insulator_cations": 0.1, "bonds_along_the_face": 0.0, "share_with_under_four_bonds": 0.0}, "largest_force_left_ev_angstrom": 0.074, "quench_ps": 13.8, "structure_from_learned_potential": {"lattice_angstrom": [[8.708, 4.354, 0.0], [-4.354, 8.708, 0.0], [0.0, 0.0, 32.021]], "sites_fractional": [["Si", 0.9649, 0.9857, 0.4107], ["Si", 0.3259, 0.1221, 0.4116], ["Si", 0.2314, 0.4213, 0.4115], ["Si", 0.5243, 0.5052, 0.4055], ["Si", 0.3953, 0.7998, 0.407], ["Si", 0.6828, 0.8928, 0.4046], ["Si", 0.6084, 0.2003, 0.4041], ["Si", 0.8908, 0.2859, 0.4081], ["Si", 0.8094, 0.6014, 0.4068], ["Si", 0.1004, 0.7007, 0.4075], ["C", 0.2529, 0.2591, 0.3769], ["C", 0.3443, 0.9576, 0.377], ["C", 0.4528, 0.6517, 0.3734], ["C", 0.5586, 0.352, 0.3717], ["C", 0.6484, 0.0474, 0.3715], ["C", 0.7489, 0.7464, 0.3726], ["C", 0.8585, 0.4455, 0.3754], ["C", 0.9455, 0.1412, 0.3745], ["C", 0.0451, 0.8513, 0.3758], ["C", 0.1558, 0.5515, 0.3749], ["Si", 0.1009, 0.1996, 0.3418], ["Si", 0.1964, 0.9041, 0.3416], ["Si", 0.3029, 0.6009, 0.3396], ["Si", 0.4026, 0.3031, 0.3397], ["Si", 0.496, 0.0006, 0.3396], ["Si", 0.6004, 0.6997, 0.3389], ["Si", 0.7065, 0.4006, 0.339], ["Si", 0.7987, 0.0973, 0.3387], ["Si", 0.8988, 0.7997, 0.3396], ["Si", 0.0053, 0.4983, 0.3406], ["C", 0.15, 0.05, 0.3059], ["C", 0.45, 0.15, 0.3059], ["C", 0.35, 0.45, 0.3059], ["C", 0.65, 0.55, 0.3059], ["C", 0.55, 0.85, 0.3059], ["C", 0.85, 0.95, 0.3059], ["C", 0.75, 0.25, 0.3059], ["C", 0.05, 0.35, 0.3059], ["C", 0.95, 0.65, 0.3059], ["C", 0.25, 0.75, 0.3059], ["Si", 0.0, 0.0, 0.2719], ["Si", 0.3, 0.1, 0.2719], ["Si", 0.2, 0.4, 0.2719], ["Si", 0.5, 0.5, 0.2719], ["Si", 0.4, 0.8, 0.2719], ["Si", 0.7, 0.9, 0.2719], ["Si", 0.6, 0.2, 0.2719], ["Si", 0.9, 0.3, 0.2719], ["Si", 0.8, 0.6, 0.2719], ["Si", 0.1, 0.7, 0.2719], ["C", 0.25, 0.25, 0.238], ["C", 0.35, 0.95, 0.238], ["C", 0.45, 0.65, 0.238], ["C", 0.55, 0.35, 0.238], ["C", 0.65, 0.05, 0.238], ["C", 0.75, 0.75, 0.238], ["C", 0.85, 0.45, 0.238], ["C", 0.95, 0.15, 0.238], ["C", 0.05, 0.85, 0.238], ["C", 0.15, 0.55, 0.238], ["Si", 0.1, 0.2, 0.204], ["Si", 0.2, 0.9, 0.204], ["Si", 0.3, 0.6, 0.204], ["Si", 0.4, 0.3, 0.204], ["Si", 0.5, 1.0, 0.204], ["Si", 0.6, 0.7, 0.204], ["Si", 0.7, 0.4, 0.204], ["Si", 0.8, 0.1, 0.204], ["Si", 0.9, 0.8, 0.204], ["Si", 1.0, 0.5, 0.204], ["C", 0.15, 0.05, 0.17], ["C", 0.45, 0.15, 0.17], ["C", 0.35, 0.45, 0.17], ["C", 0.65, 0.55, 0.17], ["C", 0.55, 0.85, 0.17], ["C", 0.85, 0.95, 0.17], ["C", 0.75, 0.25, 0.17], ["C", 0.05, 0.35, 0.17], ["C", 0.95, 0.65, 0.17], ["C", 0.25, 0.75, 0.17], ["Si", 0.0, 0.0, 0.136], ["Si", 0.3, 0.1, 0.136], ["Si", 0.2, 0.4, 0.136], ["Si", 0.5, 0.5, 0.136], ["Si", 0.4, 0.8, 0.136], ["Si", 0.7, 0.9, 0.136], ["Si", 0.6, 0.2, 0.136], ["Si", 0.9, 0.3, 0.136], ["Si", 0.8, 0.6, 0.136], ["Si", 0.1, 0.7, 0.136], ["C", 0.25, 0.25, 0.102], ["C", 0.35, 0.95, 0.102], ["C", 0.45, 0.65, 0.102], ["C", 0.55, 0.35, 0.102], ["C", 0.65, 0.05, 0.102], ["C", 0.75, 0.75, 0.102], ["C", 0.85, 0.45, 0.102], ["C", 0.95, 0.15, 0.102], ["C", 0.05, 0.85, 0.102], ["C", 0.15, 0.55, 0.102], ["Si", 0.1024, 0.1951, 0.0687], ["Si", 0.2027, 0.895, 0.0691], ["Si", 0.301, 0.5954, 0.0682], ["Si", 0.4, 0.2981, 0.0673], ["Si", 0.4979, 0.0022, 0.0676], ["Si", 0.598, 0.7012, 0.0681], ["Si", 0.7015, 0.403, 0.0664], ["Si", 0.8003, 0.102, 0.0679], ["Si", 0.8989, 0.7981, 0.0687], ["Si", 0.997, 0.4975, 0.0678], ["C", 0.1549, 0.0419, 0.035], ["C", 0.4484, 0.1508, 0.0311], ["C", 0.3498, 0.4448, 0.0328], ["C", 0.6459, 0.5528, 0.0327], ["C", 0.5466, 0.8526, 0.0344], ["C", 0.8492, 0.9503, 0.0352], ["C", 0.7519, 0.2528, 0.0294], ["C", 0.05, 0.3443, 0.0351], ["C", 0.9445, 0.6471, 0.0331], ["C", 0.2499, 0.7446, 0.0354], ["Si", 0.0078, 0.9752, 0.0044], ["Si", 0.2972, 0.0926, 0.9977], ["Si", 0.1967, 0.3964, 0.0004], ["Si", 0.4965, 0.4987, 0.998], ["Si", 0.398, 0.7932, 0.0015], ["Si", 0.6942, 0.9129, 0.002], ["Si", 0.5958, 0.2041, 0.996], ["Si", 0.917, 0.2764, 0.999], ["Si", 0.7852, 0.6273, 0.9989], ["Si", 0.1013, 0.6912, 0.0023], ["N", 0.9658, 0.3388, 0.9505], ["Si", 0.5343, 0.0684, 0.731], ["Si", 0.3172, 0.8722, 0.6937], ["O", 0.977, 0.7375, 0.8403], ["Si", 0.1055, 0.0646, 0.7142], ["O", 0.5828, 0.789, 0.6718], ["Si", 0.6389, 0.8583, 0.8575], ["N", 0.336, 0.8301, 0.6404], ["O", 0.2521, 0.1577, 0.4563], ["O", 0.4147, 0.2602, 0.6511], ["N", 0.4844, 0.8109, 0.899], ["O", 0.7702, 0.6484, 0.6297], ["O", 0.7462, 0.743, 0.8838], ["Si", 0.5674, 0.1887, 0.6527], ["O", 0.6076, 0.1827, 0.7023], ["O", 0.8491, 0.7333, 0.558], ["N", 0.7421, 0.2457, 0.4355], ["N", 0.4781, 0.3012, 0.8683], ["Si", 0.4557, 0.1274, 0.8649], ["N", 0.2246, 0.2405, 0.9712], ["O", 0.8194, 0.4222, 0.577], ["Si", 0.8884, 0.7273, 0.6571], ["N", 0.9103, 0.1637, 0.5957], ["Si", 0.5688, 0.3783, 0.9102], ["O", 0.4103, 0.0827, 0.9112], ["N", 0.3944, 0.4469, 0.4354], ["O", 0.9672, 0.8289, 0.6245], ["O", 0.5542, 0.5406, 0.9013], ["O", 0.9845, 0.6165, 0.6819], ["Si", 0.1553, 0.0332, 0.8643], ["O", 0.3535, 0.5549, 0.8537], ["O", 0.7809, 0.9275, 0.8344], ["Si", 0.5706, 0.784, 0.7226], ["O", 0.9532, 0.6529, 0.4309], ["O", 0.7792, 0.5751, 0.8162], ["O", 0.2243, 0.9066, 0.8902], ["O", 0.2162, 0.2789, 0.6004], ["O", 0.1615, 0.9063, 0.7083], ["O", 0.1793, 0.1342, 0.756], ["Si", 0.4391, 0.5631, 0.546], ["O", 0.045, 0.0181, 0.454], ["O", 0.1509, 0.5916, 0.6235], ["Si", 0.3024, 0.1767, 0.7868], ["O", 0.3739, 0.6385, 0.585], ["O", 0.8206, 0.4303, 0.4963], ["O", 0.0093, 0.2831, 0.4443], ["O", 0.7299, 0.3352, 0.9051], ["O", 0.0505, 0.8356, 0.978], ["O", 0.8583, 0.1522, 0.507], ["Si", 0.954, 0.1213, 0.5492], ["O", 0.638, 0.6569, 0.7476], ["Si", 0.6287, 0.608, 0.7966], ["Si", 0.0663, 0.4972, 0.6567], ["Si", 0.7196, 0.4384, 0.5378], ["N", 0.54, 0.3516, 0.9652], ["Si", 0.7619, 0.2717, 0.4878], ["O", 0.6507, 0.0546, 0.9753], ["O", 0.1931, 0.4054, 0.6753], ["N", 0.5553, 0.7277, 0.8282], ["O", 0.5362, 0.4683, 0.7993], ["O", 0.8332, 0.8261, 0.6928], ["O", 0.3024, 0.3351, 0.8018], ["O", 0.4548, 0.1361, 0.7708], ["Si", 0.851, 0.6451, 0.8575], ["O", 0.4456, 0.6479, 0.9774], ["O", 0.8177, 0.9362, 0.4313], ["N", 0.6145, 0.5687, 0.5534], ["Si", 0.3194, 0.4897, 0.4815], ["Si", 0.2459, 0.7167, 0.6067], ["O", 0.6328, 0.3005, 0.5207], ["Si", 0.8322, 0.9315, 0.731], ["Si", 0.0823, 0.2123, 0.9383], ["Si", 0.4751, 0.6599, 0.8725], ["O", 0.4789, 0.1488, 0.4309], ["O", 0.057, 0.9854, 0.8266], ["Si", 0.9302, 0.8803, 0.8186], ["O", 0.6644, 0.556, 0.4307], ["N", 0.3339, 0.4107, 0.5313], ["Si", 0.2223, 0.2966, 0.5513], ["O", 0.1684, 0.465, 0.46], ["O", 0.9822, 0.9581, 0.5454], ["O", 0.7944, 0.5277, 0.9596], ["N", 0.3423, 0.9329, 0.9714], ["O", 0.9711, 0.1146, 0.9759], ["N", 0.6506, 0.9396, 0.7395], ["O", 0.5945, 0.811, 0.5911], ["Si", 0.0944, 0.1675, 0.4717], ["O", 0.1513, 0.5478, 0.9782], ["O", 0.9173, 0.524, 0.8859], ["Si", 0.4145, 0.4177, 0.8306], ["Si", 0.9846, 0.8234, 0.5738], ["O", 0.1642, 0.1451, 0.6732], ["Si", 0.5163, 0.8702, 0.6323], ["Si", 0.8539, 0.4323, 0.9224], ["O", 0.3948, 0.6271, 0.5003], ["Si", 0.8427, 0.3051, 0.6131], ["O", 0.4061, 0.0131, 0.702], ["O", 0.3023, 0.0957, 0.8346], ["O", 0.5651, 0.0178, 0.8495], ["O", 0.5521, 0.0348, 0.6319], ["O", 0.9378, 0.0608, 0.7187], ["O", 0.9495, 0.3886, 0.6438], ["Si", 0.3675, 0.9204, 0.9177], ["O", 0.686, 0.2821, 0.6325], ["O", 0.1471, 0.7778, 0.5697], ["N", 0.1076, 0.2023, 0.5251], ["O", 0.9127, 0.86, 0.7689], ["Si", 0.7087, 0.6895, 0.5836], ["N", 0.0934, 0.1577, 0.8918], ["O", 0.2487, 0.7497, 0.431], ["Si", 0.2492, 0.269, 0.6514], ["O", 0.7434, 0.7752, 0.9773], ["O", 0.5415, 0.847, 0.4305], ["O", 0.4006, 0.7726, 0.7267]]}, "structure_after_r2scan": {"lattice_angstrom": [[8.708, 4.354, 0.0], [-4.354, 8.708, 0.0], [0.0, 0.0, 32.021]], "sites_fractional": [["Si", 0.9655, 0.9862, 0.4105], ["Si", 0.3258, 0.1218, 0.4115], ["Si", 0.23, 0.4213, 0.4119], ["Si", 0.5239, 0.5049, 0.4055], ["Si", 0.3958, 0.8001, 0.4067], ["Si", 0.6836, 0.893, 0.4045], ["Si", 0.6087, 0.2006, 0.4043], ["Si", 0.8918, 0.2865, 0.4081], ["Si", 0.8091, 0.6013, 0.4066], ["Si", 0.1006, 0.7008, 0.4073], ["C", 0.2527, 0.2593, 0.377], ["C", 0.3447, 0.9581, 0.3769], ["C", 0.4528, 0.6514, 0.3733], ["C", 0.5586, 0.3518, 0.3718], ["C", 0.6491, 0.048, 0.3716], ["C", 0.7489, 0.7465, 0.3725], ["C", 0.8584, 0.4453, 0.3754], ["C", 0.9456, 0.1419, 0.3745], ["C", 0.0454, 0.8517, 0.3757], ["C", 0.1554, 0.5513, 0.3749], ["Si", 0.1008, 0.1998, 0.3419], ["Si", 0.1968, 0.904, 0.3417], ["Si", 0.3027, 0.6007, 0.3398], ["Si", 0.4027, 0.3032, 0.34], ["Si", 0.4966, 0.0012, 0.3399], ["Si", 0.6003, 0.6996, 0.339], ["Si", 0.7062, 0.4004, 0.3392], ["Si", 0.7992, 0.0975, 0.3388], ["Si", 0.8989, 0.7999, 0.3398], ["Si", 0.0052, 0.4982, 0.3407], ["C", 0.15, 0.05, 0.3059], ["C", 0.45, 0.15, 0.3059], ["C", 0.35, 0.45, 0.3059], ["C", 0.65, 0.55, 0.3059], ["C", 0.55, 0.85, 0.3059], ["C", 0.85, 0.95, 0.3059], ["C", 0.75, 0.25, 0.3059], ["C", 0.05, 0.35, 0.3059], ["C", 0.95, 0.65, 0.3059], ["C", 0.25, 0.75, 0.3059], ["Si", 0.0, 0.0, 0.2719], ["Si", 0.3, 0.1, 0.2719], ["Si", 0.2, 0.4, 0.2719], ["Si", 0.5, 0.5, 0.2719], ["Si", 0.4, 0.8, 0.2719], ["Si", 0.7, 0.9, 0.2719], ["Si", 0.6, 0.2, 0.2719], ["Si", 0.9, 0.3, 0.2719], ["Si", 0.8, 0.6, 0.2719], ["Si", 0.1, 0.7, 0.2719], ["C", 0.25, 0.25, 0.238], ["C", 0.35, 0.95, 0.238], ["C", 0.45, 0.65, 0.238], ["C", 0.55, 0.35, 0.238], ["C", 0.65, 0.05, 0.238], ["C", 0.75, 0.75, 0.238], ["C", 0.85, 0.45, 0.238], ["C", 0.95, 0.15, 0.238], ["C", 0.05, 0.85, 0.238], ["C", 0.15, 0.55, 0.238], ["Si", 0.1, 0.2, 0.204], ["Si", 0.2, 0.9, 0.204], ["Si", 0.3, 0.6, 0.204], ["Si", 0.4, 0.3, 0.204], ["Si", 0.5, 1.0, 0.204], ["Si", 0.6, 0.7, 0.204], ["Si", 0.7, 0.4, 0.204], ["Si", 0.8, 0.1, 0.204], ["Si", 0.9, 0.8, 0.204], ["Si", 1.0, 0.5, 0.204], ["C", 0.15, 0.05, 0.17], ["C", 0.45, 0.15, 0.17], ["C", 0.35, 0.45, 0.17], ["C", 0.65, 0.55, 0.17], ["C", 0.55, 0.85, 0.17], ["C", 0.85, 0.95, 0.17], ["C", 0.75, 0.25, 0.17], ["C", 0.05, 0.35, 0.17], ["C", 0.95, 0.65, 0.17], ["C", 0.25, 0.75, 0.17], ["Si", 0.0, 0.0, 0.136], ["Si", 0.3, 0.1, 0.136], ["Si", 0.2, 0.4, 0.136], ["Si", 0.5, 0.5, 0.136], ["Si", 0.4, 0.8, 0.136], ["Si", 0.7, 0.9, 0.136], ["Si", 0.6, 0.2, 0.136], ["Si", 0.9, 0.3, 0.136], ["Si", 0.8, 0.6, 0.136], ["Si", 0.1, 0.7, 0.136], ["C", 0.25, 0.25, 0.102], ["C", 0.35, 0.95, 0.102], ["C", 0.45, 0.65, 0.102], ["C", 0.55, 0.35, 0.102], ["C", 0.65, 0.05, 0.102], ["C", 0.75, 0.75, 0.102], ["C", 0.85, 0.45, 0.102], ["C", 0.95, 0.15, 0.102], ["C", 0.05, 0.85, 0.102], ["C", 0.15, 0.55, 0.102], ["Si", 0.1018, 0.1963, 0.0686], ["Si", 0.2023, 0.8962, 0.0689], ["Si", 0.3006, 0.5966, 0.068], ["Si", 0.3996, 0.2991, 0.0672], ["Si", 0.4977, 0.0027, 0.0675], ["Si", 0.5977, 0.7017, 0.068], ["Si", 0.7013, 0.4035, 0.0663], ["Si", 0.8004, 0.1025, 0.0677], ["Si", 0.8986, 0.7988, 0.0686], ["Si", 0.9968, 0.498, 0.0678], ["C", 0.1537, 0.0432, 0.0352], ["C", 0.4482, 0.1521, 0.0316], ["C", 0.3495, 0.4462, 0.0331], ["C", 0.6457, 0.5535, 0.033], ["C", 0.5462, 0.8532, 0.0345], ["C", 0.8491, 0.9512, 0.0352], ["C", 0.7517, 0.2534, 0.0296], ["C", 0.049, 0.3455, 0.0352], ["C", 0.944, 0.6478, 0.0334], ["C", 0.2493, 0.7459, 0.0354], ["Si", 0.0075, 0.9767, 0.0044], ["Si", 0.2966, 0.0948, 0.9982], ["Si", 0.1961, 0.3979, 0.0007], ["Si", 0.496, 0.5004, 0.9983], ["Si", 0.3973, 0.7951, 0.0014], ["Si", 0.694, 0.9132, 0.0022], ["Si", 0.5953, 0.205, 0.9963], ["Si", 0.916, 0.2783, 0.999], ["Si", 0.7849, 0.6277, 0.9994], ["Si", 0.1002, 0.6926, 0.0026], ["N", 0.964, 0.3397, 0.9503], ["Si", 0.5333, 0.0746, 0.7313], ["Si", 0.3165, 0.8763, 0.695], ["O", 0.9769, 0.745, 0.8413], ["Si", 0.1047, 0.0691, 0.7149], ["O", 0.5825, 0.7944, 0.673], ["Si", 0.6394, 0.8647, 0.8577], ["N", 0.3348, 0.8315, 0.6416], ["O", 0.2524, 0.156, 0.4562], ["O", 0.4121, 0.263, 0.651], ["N", 0.4829, 0.8159, 0.8997], ["O", 0.7685, 0.6505, 0.6312], ["O", 0.7462, 0.7513, 0.8847], ["Si", 0.565, 0.192, 0.6525], ["O", 0.6058, 0.1875, 0.7019], ["O", 0.8471, 0.7349, 0.5593], ["N", 0.7426, 0.247, 0.4358], ["N", 0.4768, 0.307, 0.8686], ["Si", 0.4547, 0.1331, 0.8655], ["N", 0.2237, 0.2424, 0.9719], ["O", 0.8207, 0.4255, 0.5774], ["Si", 0.8871, 0.7296, 0.6585], ["N", 0.9099, 0.1668, 0.5958], ["Si", 0.5684, 0.3833, 0.9106], ["O", 0.4109, 0.0882, 0.9118], ["N", 0.3939, 0.448, 0.4355], ["O", 0.9666, 0.8301, 0.6256], ["O", 0.5532, 0.5459, 0.902], ["O", 0.9832, 0.6186, 0.6831], ["Si", 0.1561, 0.0393, 0.8644], ["O", 0.3531, 0.5616, 0.8542], ["O", 0.7814, 0.9356, 0.8351], ["Si", 0.5702, 0.7897, 0.7237], ["O", 0.9531, 0.6526, 0.4303], ["O", 0.7789, 0.5823, 0.8175], ["O", 0.224, 0.9138, 0.8906], ["O", 0.2128, 0.2825, 0.6009], ["O", 0.1609, 0.9108, 0.7096], ["O", 0.1795, 0.1407, 0.7563], ["Si", 0.4378, 0.5642, 0.5466], ["O", 0.0451, 0.0185, 0.4539], ["O", 0.1487, 0.5926, 0.6244], ["Si", 0.3024, 0.1843, 0.787], ["O", 0.3713, 0.6387, 0.5855], ["O", 0.8204, 0.4329, 0.4968], ["O", 0.0117, 0.2839, 0.4442], ["O", 0.7294, 0.3417, 0.9044], ["O", 0.0506, 0.8369, 0.9783], ["O", 0.8595, 0.1553, 0.5072], ["Si", 0.954, 0.1232, 0.5496], ["O", 0.6391, 0.6628, 0.7485], ["Si", 0.6288, 0.6146, 0.7975], ["Si", 0.0638, 0.499, 0.6577], ["Si", 0.7198, 0.4403, 0.5384], ["N", 0.5405, 0.3536, 0.9655], ["Si", 0.7622, 0.274, 0.4879], ["O", 0.6499, 0.0548, 0.9759], ["O", 0.1909, 0.4076, 0.6764], ["N", 0.5552, 0.7346, 0.8288], ["O", 0.5363, 0.4749, 0.8001], ["O", 0.833, 0.8299, 0.6938], ["O", 0.3018, 0.3426, 0.8021], ["O", 0.4549, 0.145, 0.7709], ["Si", 0.851, 0.6526, 0.8586], ["O", 0.4439, 0.6491, 0.978], ["O", 0.8184, 0.9365, 0.431], ["N", 0.6136, 0.5694, 0.5544], ["Si", 0.3204, 0.4899, 0.4817], ["Si", 0.2443, 0.7176, 0.6078], ["O", 0.634, 0.3018, 0.5213], ["Si", 0.8311, 0.9366, 0.7317], ["Si", 0.0824, 0.2151, 0.9386], ["Si", 0.4749, 0.6659, 0.8731], ["O", 0.4784, 0.1496, 0.4306], ["O", 0.0581, 0.9914, 0.8267], ["Si", 0.9304, 0.8873, 0.8193], ["O", 0.6644, 0.5559, 0.4303], ["N", 0.3342, 0.4108, 0.5316], ["Si", 0.2215, 0.2973, 0.5517], ["O", 0.1689, 0.4676, 0.4606], ["O", 0.9809, 0.9594, 0.5462], ["O", 0.7945, 0.5283, 0.9602], ["N", 0.3418, 0.936, 0.9719], ["O", 0.9718, 0.1156, 0.9756], ["N", 0.6497, 0.9458, 0.74], ["O", 0.5929, 0.8118, 0.5923], ["Si", 0.0951, 0.167, 0.4717], ["O", 0.1498, 0.5492, 0.9786], ["O", 0.9176, 0.5318, 0.887], ["Si", 0.4138, 0.4245, 0.8311], ["Si", 0.9833, 0.8251, 0.5748], ["O", 0.1618, 0.1478, 0.6734], ["Si", 0.5148, 0.8728, 0.6333], ["Si", 0.8541, 0.4358, 0.9224], ["O", 0.3947, 0.6278, 0.5008], ["Si", 0.8417, 0.3077, 0.6135], ["O", 0.4048, 0.0177, 0.7027], ["O", 0.3029, 0.1026, 0.8349], ["O", 0.5638, 0.0226, 0.8503], ["O", 0.5493, 0.0376, 0.632], ["O", 0.9371, 0.0657, 0.7197], ["O", 0.947, 0.3905, 0.6448], ["Si", 0.367, 0.9259, 0.9184], ["O", 0.6832, 0.2845, 0.6316], ["O", 0.1454, 0.7785, 0.5708], ["N", 0.1087, 0.2017, 0.5251], ["O", 0.9109, 0.8646, 0.7698], ["Si", 0.707, 0.6906, 0.585], ["N", 0.0948, 0.1644, 0.8917], ["O", 0.2492, 0.7501, 0.4304], ["Si", 0.2467, 0.2721, 0.6519], ["O", 0.7428, 0.7752, 0.9779], ["O", 0.5421, 0.8469, 0.43], ["O", 0.4006, 0.778, 0.7282]]}, "definitions": "The barrier for holes is the channel's valence edge less the insulator's, and that for electrons is the insulator's conduction edge less the channel's. By our own rule, the glass's valence edge passes over one filled level for every 20 anions, which in oxides usually puts it 0.2 to 0.7 eV under the highest, and with nitrogen can put it further. Its conduction edge passes over up to as many empty levels that are spread over fewer than ten atoms.", "run_times": ["r²SCAN and HSE06 on the channel's crystal in our DFT code (8 atoms): 9 s on 16 vCPUs (AMD EPYC).", "melt, quench and vibrations of the glass with PET-MAD, 6 runs (121 atoms): 1,526 to 1,768 s each on 4 vCPUs (Intel Xeon).", "r²SCAN relaxation of the glass in our DFT code, 6 runs (121 atoms): 119 to 493 s each on 16 vCPUs (AMD EPYC, Intel Xeon).", "levels of the glass in our DFT code, once with HSE06 and twice with dielectric-dependent PBE0, 6 runs (121 atoms): 172 to 542 s each on 16 vCPUs (AMD EPYC, Intel Xeon).", "melt and quench of the insulator on the channel with PET-MAD, 10 runs (244 atoms): 633 to 1,886 s each on 16 vCPUs (AMD EPYC, Intel Xeon).", "r²SCAN relaxation of the stack in our DFT code, 10 runs (244 atoms): 61 to 197 s each on 16 vCPUs (AMD EPYC, Intel Xeon)."]}